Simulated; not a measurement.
{"formula": "KYbSiS4", "space_group": "P2_1", "property": "refractive index and optical absorption", "method": {"name": "r²SCAN by independent particles, moved to HSE06's gap, without excitons, local fields, phonons or spin–orbit coupling", "program": "dft", "known_error": "We have no test on compounds of ytterbium, and in our tests on 54 other crystals with direct gaps over 1.2 eV, it missed the refractive index measured below the gap by 3% on average."}, "notes": ["Spin–orbit coupling, which is left out, splits a partly filled f shell, and may change the gap and this spectrum markedly.", "The onsets share the error of HSE06's gap. We have no test on such magnets, and in our tests on 44 magnetic insulators of 3d metals HSE06 missed the measured gap by 0.7 eV on average.", "The remaining notes are on the crystal's structure and ground state.", "r²SCAN binds trivalent Yb too weakly, by about 0.6 eV for each Yb atom beyond its usual error, and divalent YbCl₂ by 0.4, in our tests against measurement. It also puts Yb's filled 4f levels too high, which narrows the gap of a compound of divalent Yb or closes it.", "Beside the open 4f shell of trivalent Ce, Eu or Yb, the gap in r²SCAN usually opens at the 4f levels, and was 4 to 8 times too narrow in our tests on five oxides.", "r²SCAN can choose the wrong magnetic order, or give one to a crystal that really has none."], "caution": "Some of these results are doubtful; see the notes after them.", "structure": {"cell": {"a": 6.398, "b": 6.619, "c": 8.54, "beta": 107.35}, "sites": [["K", "2a", 0.2347, 0, 0.4359], ["Yb", "2a", 0.2658, 0.97, 0.947], ["Si", "2a", 0.2797, 0.5182, 0.1737], ["S", "2a", 0.0735, 0.5758, 0.9329], ["S", "2a", 0.0827, 0.5195, 0.3313], ["S", "2a", 0.4779, 0.2479, 0.7804], ["S", "2a", 0.4717, 0.2515, 0.1973]], "relaxed_in": "r²SCAN", "starting_structure": "a measured one from the Crystallography Open Database"}, "values": {"refractive_index_at_long_wavelengths": 2.2, "electronic_permittivity": 4.85, "refractive_index_at_589_nm": 2.77, "refractive_index_at_589_nm_by_polarisation": {"nearly perpendicular to the ab plane": 2.43, "at 11° from b": 2.86, "at 13° from a": 2.99}, "birefringence_at_long_wavelengths": 0.204, "birefringence_at_589_nm": 0.554, "abbe_number": null, "onset_of_direct_absorption_at_1_per_μm_eV": 2.05, "onset_above_band_gap_eV": 0.02, "onset_of_direct_absorption_at_10_per_μm_eV": 2.23, "direct_absorption_at_589_nm_per_μm": 1.8, "efficiency_of_an_ideal_solar_cell_0.5_μm_thick_by_direct_absorption_percent": 20.9}, "ground_state": {"method": "r²SCAN", "program": "dft", "energy_above_hull_meV_per_atom": 0, "magnetic_order": "antiferromagnetic"}, "notes_on_the_results": {"notes": ["The shift to HSE06's gap, of 1.78 eV, is probably set by d or f levels. It would then be false for the other transitions, and this spectrum far from the real one.", "Every transition is moved up by 1.78 eV, which makes the least direct gap 2.04 eV, as in HSE06. That is also its band gap, to within 0.02 eV.", "The transition across r²SCAN's least direct gap is forbidden or nearly so: its Kane energy 2|p|²/m is under 0.01 eV. No transition at that point up to 3.0 eV higher has a mean Kane energy of 1 eV.", "Some polarisation reaches 1 per μm at 2.04 eV, and at 2.14 eV all of them do, a spread of 0.10 eV. The first polarisation lies at 4° from b and the last at 39° from c, 82° apart.", "Up to 9 eV, the mean ε₂, smoothed, has a peak of 5.1 at 2.4 eV.", "Light of 589 nm lies above the direct gap, so the index there is the real part of a complex one, which we haven't tested and which can change fast with the wavelength. The mean index doesn't rise from 656 nm to 486, where it is 2.50 and 1.83, so it has no Abbe number.", "Sunlight (AM1.5G) offers 14.0 mA/cm² above the band gap of 2.03 eV, of which a film 500 nm thick on a mirror, with no reflection at its front, absorbs 13.2. With only the radiative loss of a perfect absorber with that gap, a film's efficiency would be 20.9%. That is as uncertain as the absorption near the edge.", "The shift exceeds the gap that it corrects, so the strength of the absorption near the edge is uncertain. Where that absorption is strong, the index is uncertain too, even at long wavelengths. In a magnet one shift for all transitions is crude, and those within an ion's own shell, which colour many such crystals, are missing. r²SCAN misplaces the f levels of Yb, so the transitions from or to them are unreliable.", "The remaining notes are on the crystal's structure and ground state.", "Learned potentials relaxed some other structures of this formula and put them higher, and DFT didn't calculate them, so one may still be lower."]}, "run_times": {"this_property": ["HSE06 single point with band energies (28 atoms, 12 k-points, bands at 5 k-points, spin-polarised): 54 min on 32 vCPUs (AMD EPYC).", "r²SCAN single point with independent-particle optics, 2 runs (28 atoms, 63 k-points, spin-polarised): 3.0 min (1 k-point for the optics, 55 empty bands) and 50 min (146 empty bands) on 16 vCPUs (AMD EPYC).", "Together these used 43 vCPU-hours."]}}